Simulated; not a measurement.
{"material": "amorphous SiO₂/largely crystalline HfO₂ with an oxide layer of 50% Ce and 50% Zr", "family": "dipole layers between amorphous silica and largely crystalline hafnia", "design": {"dopant": "Ce", "codopant": "Zr", "share": 50}, "added_cations_1e14_per_cm2": {"Ce": 3.63, "Zr": 3.63}, "method": "Learned potentials made this structure. NEP89 quenched the two films, and PET-MAD relaxed them, and then, with every mass set to 25 u, melted the middle of the stack at 5000 K, held it at 3200 K for 4.5 ps, cooled it to 1400 K in 9 ps and then to 100 K, and relaxed it. r²SCAN at 500 eV (PAW, Γ point, dipole correction) then relaxed it for up to 12 steps, towards 0.12 eV/Å. Atoms tagged 0 stayed where the potentials put them, and those tagged 2 moved as one body. The undoped stacks' and crystalline oxides' values were calculated beforehand in the DFT code, with the same PAW files. A threshold shift is the vacuum step of a blank, which is the same stack with a layer of HfO₂, less this stack's.", "check_against_measurements": "This method missed its check: for six elements, differences between mean shifts were 0.32 V off, where 0.25 was allowed and predicting no change gives 0.44. That supports a large change's direction, and not its size. The other quantities are unchecked. No measured shift was compared for Ce. No measured shift was compared for Zr.", "limits": "There is no silicon channel, gate metal or fixed charge, and the layer was put at the interface by hand. The potentials have no explicit long-range electrostatics. PET-MAD's energies favour large dipoles more than r²SCAN's do, so it probably exaggerates differences between layers. The slab's free faces can set its gap. The melt's height is fixed by an assumed volume for each oxide, which the added thickness mostly repeats.", "note": "This is one small glass. Its step scatters from glass to glass by 0.6 to 1.2 V, depending on the layer, so only the mean of many is a prediction. A state's shares are as the DFT code divides it among the atoms, and another division would give other shares.", "zero_of_the_shifts": "The blank only adds HfO₂ to HfO₂, which should shift nothing, yet its vacuum step lies 0.26 ± 0.05 V from that of the stack with no layer, for an unknown cause. So the zero of these shifts is unsure by about that much, and those from the blank were mostly more negative than the measured ones.", "threshold_shift_of_all_cells_V": {"mean": -0.404, "standard_error": 0.06, "cells": 124, "mean_from_the_stack_with_no_layer": -0.144}, "r2SCAN": {"vacuum_step_hafnia_less_silica_eV": -1.137, "slab_gap_eV": 1.174, "highest_filled_state_shares": {"Si": 0.0, "O": 0.95, "Hf": 0.04, "Zr": 0.0, "Ce": 0.01}, "lowest_empty_state_shares": {"Si": 0.0, "O": 0.04, "Hf": 0.0, "Zr": 0.0, "Ce": 0.96}, "threshold_shift_V": -0.728, "largest_force_left_eV_per_angstrom": 0.041, "dopants": {"Ce": {"effective_coordination_number": 5.11, "oxygen_bond_angstrom": 2.257, "share_of_its_oxygens_on_Si": 0.36, "share_of_its_oxygens_on_Hf": 0.77}, "Zr": {"effective_coordination_number": 5.86, "oxygen_bond_angstrom": 2.1, "share_of_its_oxygens_on_Si": 0.24, "share_of_its_oxygens_on_Hf": 0.81}}, "Si_O_Si_bridges": 39, "oxygens_on_one_Si": 18, "O_O_bonds": 0}, "structure_from_the_learned_potentials": {"cell_angstrom": [10.5, 10.5, 29.0], "elements": "Si O O O O Si O Si O O O O O O O O Si O O O O Si Si O Si Si Si Si O O O O O O O O O Si O O O Si Si O O O Si O Si Si Si Si O O Si O O O O O O O Si Si O O Si Si O Si O O O O O O O Hf O O O O O O Hf Hf Hf Hf Hf Hf Hf O O Hf Hf Hf Hf Hf Hf Hf Hf Hf Hf O O O O O Hf O O O Hf O O Hf O O O O O O O O O O O O O Hf O O Hf O O O O O Hf O O O O O O Zr O O Ce Zr Zr O O O O O O O Zr Ce O O O Ce O O O Ce", "tags": "000001100110010111111111100010001000000110111110011101001001010011111110221112121112121112222121111112212212211121221112221222122211222211122112111111111111111111111111", "positions_angstrom": [[9.438, 1.567, 7.173], [3.667, 6.087, 7.332], [10.252, 8.343, 5.552], [7.912, 2.169, 7.326], [0.241, 3.894, 8.454], [1.019, 6.957, 11.122], [6.494, 0.929, 16.575], [0.986, 3.529, 7.08], [6.335, 0.138, 7.087], [7.56, 8.539, 13.159], [5.742, 9.751, 10.113], [3.45, 8.221, 8.856], [4.907, 9.695, 5.195], [1.733, 2.244, 10.261], [9.073, 8.654, 8.052], [3.707, 4.184, 10.566], [8.99, 8.481, 13.86], [3.847, 1.347, 14.391], [1.284, 5.988, 9.81], [4.185, 1.438, 10.827], [6.747, 9.175, 17.906], [6.079, 8.131, 10.335], [7.534, 1.731, 15.64], [1.757, 0.187, 12.676], [10.428, 5.108, 9.459], [6.342, 1.71, 7.442], [2.511, 9.424, 8.265], [1.383, 8.343, 5.756], [2.307, 7.876, 11.534], [2.467, 2.821, 7.203], [5.47, 8.047, 7.136], [5.261, 2.635, 6.626], [7.066, 3.267, 15.723], [9.355, 0.16, 6.392], [1.267, 4.969, 6.406], [10.402, 2.577, 6.317], [9.43, 6.233, 8.792], [3.481, 10.419, 5.607], [10.253, 1.352, 8.567], [1.76, 10.29, 9.377], [5.516, 6.889, 9.352], [2.72, 5.62, 6.086], [5.72, 10.405, 17.496], [9.816, 4.485, 10.826], [5.973, 1.722, 9.021], [5.307, 7.656, 11.66], [3.148, 2.706, 10.932], [7.583, 8.795, 5.807], [6.082, 9.27, 6.272], [5.662, 0.879, 10.368], [3.963, 2.769, 13.732], [9.099, 7.707, 9.401], [2.229, 6.995, 5.322], [10.301, 0.545, 11.022], [9.071, 9.065, 6.463], [2.196, 9.582, 5.037], [3.929, 4.077, 14.724], [1.453, 8.596, 7.362], [3.56, 4.339, 5.419], [7.688, 7.963, 10.162], [3.37, 10.364, 7.248], [10.224, 7.868, 10.634], [4.518, 7.212, 8.145], [3.714, 2.834, 6.106], [6.731, 1.334, 11.516], [7.944, 3.496, 12.831], [0.186, 0.517, 12.618], [6.95, 2.214, 12.853], [2.877, 3.022, 12.558], [0.753, 1.005, 9.799], [9.027, 1.543, 16.185], [3.457, 1.497, 5.176], [0.326, 9.786, 21.936], [3.831, 2.012, 22.145], [8.076, 6.32, 17.713], [0.093, 7.27, 16.963], [2.152, 8.81, 17.712], [7.329, 0.539, 23.525], [5.23, 3.279, 20.358], [7.325, 9.785, 21.938], [9.953, 9.736, 13.394], [5.566, 8.736, 20.372], [2.357, 5.67, 19.761], [5.577, 6.946, 23.956], [7.446, 9.636, 19.869], [3.829, 0.538, 23.524], [5.788, 7.887, 13.701], [0.226, 0.575, 19.864], [1.447, 7.058, 18.607], [2.077, 8.377, 22.421], [9.078, 3.13, 22.441], [9.076, 4.504, 23.91], [2.079, 1.689, 23.96], [2.855, 0.892, 16.002], [5.578, 8.376, 22.421], [0.616, 4.16, 19.678], [2.88, 9.12, 13.141], [6.152, 6.933, 17.358], [3.819, 2.12, 19.362], [3.704, 9.256, 19.523], [4.318, 5.168, 20.019], [7.327, 5.796, 23.535], [3.827, 5.796, 23.535], [3.874, 4.082, 18.49], [9.077, 6.945, 23.956], [5.576, 9.75, 23.888], [5.281, 0.504, 18.989], [2.075, 4.504, 23.91], [5.579, 3.128, 22.442], [9.144, 3.876, 20.243], [3.598, 2.09, 17.367], [10.348, 9.627, 18.647], [0.327, 5.795, 23.534], [7.205, 6.295, 15.3], [3.826, 4.536, 21.956], [0.328, 0.539, 23.524], [0.159, 2.246, 18.757], [5.084, 5.375, 16.576], [2.194, 3.043, 20.372], [0.326, 4.537, 21.954], [5.577, 4.504, 23.909], [7.328, 4.538, 21.955], [8.649, 8.166, 20.279], [0.328, 2.014, 22.145], [9.08, 9.749, 23.889], [2.076, 6.945, 23.954], [4.37, 7.729, 18.183], [3.828, 7.26, 22.139], [0.327, 7.259, 22.137], [9.078, 8.375, 22.421], [10.328, 6.079, 19.421], [2.157, 8.263, 20.26], [2.08, 3.128, 22.441], [9.079, 1.688, 23.963], [7.327, 7.259, 22.138], [7.33, 2.014, 22.146], [2.524, 6.3, 16.856], [6.029, 6.019, 19.365], [9.189, 6.328, 15.853], [5.58, 1.689, 23.963], [2.079, 9.751, 23.889], [5.503, 5.809, 13.246], [1.094, 4.319, 17.686], [3.823, 9.784, 21.936], [3.442, 7.291, 14.008], [0.128, 2.791, 16.634], [9.842, 4.457, 15.41], [10.382, 2.007, 13.207], [8.212, 5.837, 19.922], [6.02, 4.71, 14.904], [3.028, 4.326, 16.691], [2.256, 9.433, 15.132], [1.143, 5.824, 12.332], [4.272, 10.058, 16.828], [2.553, 0.484, 19.618], [4.732, 9.541, 13.333], [0.966, 0.853, 16.626], [8.768, 0.598, 20.122], [3.42, 8.024, 16.209], [3.663, 5.807, 12.113], [8.819, 8.621, 15.502], [9.617, 6.955, 13.885], [5.413, 8.01, 15.733], [0.057, 9.449, 16.594], [1.865, 2.909, 15.619], [5.515, 2.981, 13.216], [7.343, 1.234, 14.09], [10.026, 4.137, 12.922]]}, "structure_after_r2SCAN": {"cell_angstrom": [10.5, 10.5, 29.0], "elements": "Si O O O O Si O Si O O O O O O O O Si O O O O Si Si O Si Si Si Si O O O O O O O O O Si O O O Si Si O O O Si O Si Si Si Si O O Si O O O O O O O Si Si O O Si Si O Si O O O O O O O Hf O O O O O O Hf Hf Hf Hf Hf Hf Hf O O Hf Hf Hf Hf Hf Hf Hf Hf Hf Hf O O O O O Hf O O O Hf O O Hf O O O O O O O O O O O O O Hf O O Hf O O O O O Hf O O O O O O Zr O O Ce Zr Zr O O O O O O O Zr Ce O O O Ce O O O Ce", "tags": "000001100110010111111111100010001000000110111110011101001001010011111110221112121112121112222121111112212212211121221112221222122211222211122112111111111111111111111111", "positions_angstrom": [[9.438, 1.567, 7.173], [3.667, 6.087, 7.332], [10.252, 8.343, 5.552], [7.912, 2.169, 7.326], [0.241, 3.894, 8.454], [1.022, 6.944, 11.093], [6.453, 0.748, 16.419], [0.986, 3.529, 7.08], [6.335, 0.138, 7.087], [7.539, 8.418, 13.058], [5.721, 9.708, 10.098], [3.45, 8.221, 8.856], [4.907, 9.695, 5.195], [1.705, 2.217, 10.25], [9.073, 8.654, 8.052], [3.689, 4.132, 10.499], [8.96, 8.377, 13.775], [3.799, 1.225, 14.3], [1.283, 5.977, 9.786], [4.169, 1.383, 10.802], [6.695, 9.034, 17.817], [6.071, 8.093, 10.321], [7.519, 1.603, 15.566], [1.723, 0.132, 12.644], [10.421, 5.106, 9.448], [6.342, 1.71, 7.442], [2.511, 9.424, 8.265], [1.383, 8.343, 5.756], [2.312, 7.858, 11.484], [2.467, 2.821, 7.203], [5.47, 8.047, 7.136], [5.261, 2.635, 6.626], [7.051, 3.142, 15.687], [9.355, 0.16, 6.392], [1.267, 4.969, 6.406], [10.402, 2.577, 6.317], [9.43, 6.233, 8.792], [3.481, 10.419, 5.607], [10.253, 1.352, 8.567], [1.75, 10.269, 9.383], [5.517, 6.855, 9.334], [2.72, 5.62, 6.086], [5.693, 10.285, 17.417], [9.808, 4.492, 10.819], [5.947, 1.707, 9.009], [5.276, 7.582, 11.626], [3.138, 2.656, 10.883], [7.583, 8.795, 5.807], [6.082, 9.27, 6.272], [5.651, 0.836, 10.336], [3.944, 2.66, 13.676], [9.093, 7.703, 9.393], [2.229, 6.995, 5.322], [10.261, 0.506, 11.0], [9.071, 9.065, 6.463], [2.196, 9.582, 5.037], [3.922, 3.943, 14.683], [1.453, 8.596, 7.362], [3.56, 4.339, 5.419], [7.678, 7.932, 10.146], [3.37, 10.364, 7.248], [10.218, 7.85, 10.633], [4.518, 7.212, 8.145], [3.714, 2.834, 6.106], [6.745, 1.289, 11.452], [7.911, 3.459, 12.797], [0.147, 0.45, 12.594], [6.955, 2.15, 12.797], [2.88, 2.988, 12.501], [0.733, 0.974, 9.794], [9.004, 1.388, 16.124], [3.457, 1.497, 5.176], [0.285, 9.657, 21.828], [3.789, 1.884, 22.037], [8.015, 6.174, 17.59], [0.045, 7.154, 16.855], [2.092, 8.679, 17.607], [7.288, 0.411, 23.417], [5.201, 3.181, 20.257], [7.283, 9.657, 21.83], [9.924, 9.654, 13.358], [5.529, 8.626, 20.264], [2.292, 5.551, 19.672], [5.535, 6.818, 23.848], [7.416, 9.53, 19.774], [3.787, 0.41, 23.416], [5.778, 7.772, 13.667], [0.197, 0.435, 19.776], [1.393, 6.937, 18.52], [2.036, 8.248, 22.313], [9.036, 3.002, 22.333], [9.034, 4.376, 23.802], [2.037, 1.561, 23.852], [2.844, 0.775, 15.944], [5.536, 8.248, 22.313], [0.575, 4.021, 19.577], [2.898, 9.093, 13.092], [6.092, 6.823, 17.312], [3.816, 2.024, 19.261], [3.667, 9.144, 19.424], [4.257, 5.075, 19.935], [7.285, 5.668, 23.427], [3.785, 5.668, 23.427], [3.834, 3.989, 18.413], [9.035, 6.817, 23.848], [5.534, 9.622, 23.78], [5.314, 0.43, 18.902], [2.034, 4.376, 23.802], [5.537, 3.0, 22.334], [9.094, 3.747, 20.139], [3.615, 2.005, 17.255], [10.3, 9.508, 18.537], [0.285, 5.667, 23.426], [7.166, 6.192, 15.129], [3.784, 4.408, 21.848], [0.287, 0.411, 23.416], [0.11, 2.12, 18.668], [5.063, 5.267, 16.488], [2.165, 2.924, 20.262], [0.285, 4.409, 21.846], [5.536, 4.376, 23.801], [7.286, 4.41, 21.847], [8.586, 8.031, 20.16], [0.286, 1.886, 22.037], [9.039, 9.62, 23.781], [2.035, 6.817, 23.846], [4.284, 7.553, 18.121], [3.786, 7.132, 22.031], [0.285, 7.131, 22.029], [9.036, 8.247, 22.313], [10.27, 5.933, 19.285], [2.117, 8.155, 20.153], [2.038, 3.0, 22.333], [9.037, 1.56, 23.855], [7.286, 7.131, 22.03], [7.288, 1.886, 22.038], [2.47, 6.17, 16.75], [5.992, 5.905, 19.282], [9.131, 6.228, 15.774], [5.539, 1.56, 23.855], [2.037, 9.623, 23.781], [5.425, 5.686, 13.181], [1.063, 4.18, 17.583], [3.781, 9.656, 21.828], [3.43, 7.225, 13.908], [0.109, 2.646, 16.547], [9.805, 4.366, 15.283], [10.325, 1.926, 13.204], [8.165, 5.691, 19.833], [6.008, 4.578, 14.834], [3.0, 4.198, 16.613], [2.238, 9.333, 15.06], [1.185, 5.798, 12.294], [4.212, 9.92, 16.834], [2.55, 0.377, 19.492], [4.76, 9.46, 13.313], [0.969, 0.738, 16.585], [8.759, 0.472, 20.07], [3.368, 7.884, 16.136], [3.633, 5.761, 12.037], [8.755, 8.496, 15.415], [9.614, 6.863, 13.796], [5.362, 7.9, 15.682], [0.029, 9.331, 16.476], [1.832, 2.787, 15.524], [5.502, 2.868, 13.178], [7.374, 1.15, 14.0], [10.006, 4.091, 12.91]]}, "run_times": ["melt and quench of 2 cells with the learned potential PET-MAD, 64 runs (168 atoms): 3,961 to 6,236 s each on 4 vCPUs (AMD EPYC, Intel Xeon).", "r²SCAN relaxation, 126 runs (168 atoms): 419 to 7,261 s each on 16 vCPUs (AMD EPYC, Intel Xeon).", "HSE06 single point, 4 runs (168 atoms): 572 to 2,660 s each on 16 vCPUs (AMD EPYC, Intel Xeon).", "r²SCAN relaxation, with no result as it passed its time limit: 21,604 s on 16 vCPUs (AMD EPYC)."]}